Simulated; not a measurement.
{"formula": "Li4TaO5", "space_group": "I4/m", "property": "magnetic moments under pressure", "method": {"name": "r²SCAN, from cells of slightly less and more volume with the shape and atoms relaxed, at 0 K", "program": "dft", "known_error": "In our tests of r²SCAN on three strongly magnetic metals, the net moment's fall with pressure was within 12% of the measured one in two of them, but three times too small in YFe₂, and in 29 crystals whose d ln m/d ln V was 1 or more, another meta-GGA found no magnetic order in half, and typically differed by a factor of two in the rest."}, "notes": ["The values leave out spin–orbit coupling.", "The remaining notes are on the crystal's structure and ground state.", "Without a U, r²SCAN can turn an insulating oxide or halide with moments into a metal.", "r²SCAN can give a metal moments that are too large, or that the real one lacks, and can choose the wrong order."], "structure": {"cell": {"a": 6.656, "c": 4.074}, "sites": [["Li", "8h", 0.1875, 0.4229, 0], ["Ta", "2a", 0, 0, 0], ["O", "2b", 0, 0, 0.5], ["O", "8h", 0.0838, 0.7176, 0]], "relaxed_in": "r²SCAN", "starting_structure": "a calculated one from the Alexandria database"}, "values": {"log_moment_slope_with_log_volume": 0.2, "hydrostatic_bulk_modulus_GPa": 84.1}, "ground_state": {"method": "r²SCAN", "program": "dft", "energy_above_hull_meV_per_atom": 110, "magnetic_order": "ferromagnetic"}, "notes_on_the_results": {"notes": ["With 2% less and more volume (steps of 0.02 in ln V), and the shape and atoms relaxed, in the same magnetic order, the pressure changes by +1.83 and −1.54 GPa, which is a bulk modulus of 84.1 GPa. Each 1% of volume changes a by 0.44% and c by 0.12%.", "The integral of the spin density's size, which is 0.12 μB per atom, changes by −0.40% when squeezed and by +0.40% when stretched, so d ln m/d ln V is 0.20. The net moment doesn't change."]}, "run_times": {"this_property": ["r²SCAN relaxation in a fixed cell, 5 runs (10 atoms, 1,215 k-points, spin-polarised): from 11 s (1 step) to 19 s (5 steps) on 16 vCPUs (AMD EPYC), summing to 83 s."]}}